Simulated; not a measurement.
{"formula": "MgSc2Se4", "space_group": "Fd-3m", "property": "spin–orbit splittings at the band edges", "method": {"name": "r²SCAN with spin–orbit coupling", "program": "dft", "known_error": "In our tests on 11 semiconductors with no atom heavier than tellurium, r²SCAN's split-off energies were typically 5% under the measured ones (in Carrier and Wei, arXiv:cond-mat/0403409), while its gaps are usually too narrow, and its spin splittings have had only one test against measurement (Sakano et al., arXiv:1205.3005)."}, "notes": ["The bands, and so the gap, were made self-consistent with spin–orbit coupling, with no atom moved.", "The crystal has an inversion, which with time reversal keeps every level twofold, so no band's spins are split.", "The remaining notes are on the crystal's structure and ground state.", "The gap in r²SCAN is typically 20 to 30% too narrow, by our tests."], "caution": "The crystal's structure or ground state is in some doubt; see the notes after the results.", "values": {"r²SCAN_gap_without_the_coupling_eV": 1.53, "r²SCAN_gap_with_the_coupling_eV": 1.4, "valence_top_at": "Γ", "conduction_bottom_at": "Γ", "valence_split_off_energy_eV": 0.41, "valence_spin_splitting_meV": 0, "valence_spin_splitting_coefficient_α_eV_Å": 0, "conduction_spin_splitting_meV": 0, "conduction_spin_splitting_coefficient_α_eV_Å": 0}, "measured": ["Measured: band gap 2.3 eV (powder, optical absorption)."], "structure": {"origin_choice": 2, "cell": {"a": 11.176}, "sites": [["Mg", "8a", 0.125, 0.125, 0.125], ["Sc", "16d", 0.5, 0.5, 0.5], ["Se", "32e", 0.2575, 0.2575, 0.2575]], "relaxed_in": "r²SCAN", "starting_structure": "a calculated one from the Materials Project"}, "ground_state": {"method": "r²SCAN", "program": "dft", "energy_above_hull_meV_per_atom": 0, "magnetic_order": "none"}, "notes_on_the_results": {"notes": ["Without the coupling, the valence edge at Γ is a threefold level. With it, the edge there is fourfold, counting spins, and a twofold level lies 412 meV lower, which is the split-off energy.", "Without the coupling, the conduction edge isn't a threefold level that lies clear of the other bands, so it gets no split-off energy.", "The remaining notes are on the crystal's structure and ground state.", "Learned potentials relaxed some other structures of this formula and put them higher, and DFT didn't calculate them, so one may still be lower."]}, "run_times": {"this_property": ["r²SCAN+SOC single point with band energies (14 atoms, 3×3×3 k-mesh, with a search for the band edges): 46 s on 16 vCPUs (AMD EPYC)."]}}